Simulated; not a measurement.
{"formula": "BaCaZnO3", "space_group": "Cmcm", "property": "effective masses", "method": {"name": "r²SCAN without spin–orbit coupling or phonons, as the bare bands' conductivity masses, averaged over each edge's carriers at 300 K", "program": "The DFT code and BoltzTraP2 26.3.1", "known_error": "In our tests against HSE06 with spin–orbit coupling, r²SCAN's mean masses were 8% off for the electrons of 12 semiconductors and 13% off for the holes of nine, which were mostly too light."}, "notes": ["A carrier's mass is the harmonic mean over directions.", "The distance to the next band is the least at one k-point, among the states within 0.1 eV of the edge.", "The remaining notes are on the crystal's structure and ground state.", "The gap in r²SCAN is typically 20 to 30% too narrow, by our tests."], "values": {"electron_mass_mₑ": 0.43, "electron_masses_by_direction_mₑ": {"along a": 0.38, "along c": 0.42, "along b": 0.52}, "electron_density_of_states_mass_mₑ": 0.42, "effective_density_of_conduction_states_at_300_K_per_cm3": 6.9e+18, "conduction_bottom_at": "Γ", "distance_to_the_next_conduction_band_eV": 0.74, "hole_mass_mₑ": 2.5, "hole_masses_by_direction_mₑ": {"along c": 1.7, "along a": 2.7, "along b": 4.5}, "hole_density_of_states_mass_mₑ": 3.0, "effective_density_of_valence_states_at_300_K_per_cm3": 1.3e+20, "valence_top_at": "Γ", "distance_to_the_next_valence_band_eV": 0.0}, "structure": {"cell": {"a": 3.517, "b": 11.813, "c": 9.103}, "sites": [["Ba", "4c", 0, 0.254, 0.25], ["Ca", "4a", 0, 0, 0], ["Zn", "4c", 0, 0.5268, 0.25], ["O", "4c", 0, 0.9373, 0.25], ["O", "8f", 0, 0.3779, 0.5789]], "relaxed_in": "r²SCAN", "starting_structure": "a calculated one from the Alexandria database"}, "ground_state": {"method": "r²SCAN", "program": "dft", "energy_above_hull_meV_per_atom": 86, "magnetic_order": "none"}, "run_times": {"this_property": ["r²SCAN single point with band energies, 2 runs (12 atoms, 81 k-points): 13 s (bands at 31 k-points) and 17 s (bands at 66 k-points) on 4 vCPUs (AMD EPYC).", "r²SCAN single point with band energies, 4 runs (12 atoms, 81 k-points): from 8 s (bands at 261 k-points) to 11 s (bands at 320 k-points) on 16 vCPUs (AMD EPYC), summing to 35 s.", "BoltzTraP2, band interpolation and Boltzmann transport (12 atoms, 6 bands, 530 irreducible k-points): 30 s on 4 vCPUs (AMD EPYC).", "Together these used 13 vCPU-minutes."]}}